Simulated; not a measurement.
{"formula": "BaTe4O9", "space_group": "C2/c", "property": "orbital make-up of the electronic states", "method": {"name": "r²SCAN, with Löwdin's projections of the states", "program": "our DFT code", "known_error": "In our tests on 61 crystals, our DFT code and VASP agreed within 0.05 eV on a centre and 1 point on a share nine times in ten, but another choice of orbitals often changes a share by 10 to 60% of itself, and typically moves a centre by 0.1 eV, or by 0.3 for an early metal's d and 0.7 for a metal's p."}, "notes": ["Our DFT code projects the states on free atoms' orbitals, made orthogonal by Löwdin's method, and our own script averages over energy, so counts and shares are approximate.", "A shell's centre is the mean energy of the middle 80% of its filled states, over all its element's atoms, and its marks are the means around their 10% and 90% points. Its count includes its share of the bonds, so a formally empty shell has one too.", "What a shell has below the lowest energy that is counted, as in the 2s bands of N, O and F, is left out, so its count can be short.", "Energies are from the valence-band top, and states are counted down to −12 eV, or −17 for Ba 5p and Te 5s. A shell may have gaps between its marks, so its centre is a mean and needn't be a level. Weight in a distant band can pull a mark far out, and the centre too.", "The shares of the highest filled and the lowest empty state are means over any states that are degenerate with them. Those within 0.3 eV can differ, since a flatter band nearby can outweigh that state.", "The rest of the states lies in shells that aren't named, such as most elements' outer s, or in no orbital, as between the atoms. Most metals' empty p shells aren't projected on, so their neighbours' counts and shares take in part of that weight.", "The empty d shell of Ba is projected on for the shares, and not for the counts.", "The d shell of Ba is wide enough to take in part of the neighbours' states, so its weight in the filled states can be too high.", "These states are calculated without spin–orbit coupling, which would split Ba 5p and Te 5p.", "The remaining notes are on the crystal's structure and ground state.", "The gap in r²SCAN is typically 20 to 30% too narrow, by our tests."], "structure": {"cell": {"a": 19.693, "b": 4.55, "c": 23.294, "beta": 113.13}, "sites": [["Ba", "8f", 0.2089, 0.2174, 0.1596], ["Te", "8f", 0.0398, 0.323, 0.6528], ["Te", "8f", 0.0831, 0.348, 0.5086], ["Te", "8f", 0.1129, 0.1727, 0.2813], ["Te", "8f", 0.197, 0.0159, 0.4498], ["O", "8f", 0.0064, 0.4975, 0.0566], ["O", "8f", 0.0602, 0.2833, 0.1822], ["O", "8f", 0.0906, 0.2145, 0.746], ["O", "8f", 0.1128, 0.2611, 0.4349], ["O", "8f", 0.1261, 0.2633, 0.6412], ["O", "8f", 0.1361, 0.311, 0.0321], ["O", "8f", 0.1672, 0.0651, 0.8607], ["O", "8f", 0.203, 0.2355, 0.2763], ["O", "8f", 0.2383, 0.1782, 0.551]], "relaxed_in": "r²SCAN", "starting_structure": "a measured one from the Crystallography Open Database"}, "values": {"filled_shells": {"Ba 5p": {"electrons_per_atom": 5.9, "centre_eV": -10.62, "lower_mark_eV": -10.9, "upper_mark_eV": -9.5}, "Te 5s": {"electrons_per_atom": 1.4, "centre_eV": -8.24, "lower_mark_eV": -11.1, "upper_mark_eV": -0.9}, "Te 5p": {"electrons_per_atom": 1.9, "centre_eV": -4.36, "lower_mark_eV": -6.9, "upper_mark_eV": -1.2}, "O 2p": {"electrons_per_atom": 5.0, "centre_eV": -2.72, "lower_mark_eV": -6.5, "upper_mark_eV": -0.9}}, "shares_within_0.3_eV_of_the_valence_band_top_percent": {"O 2p": 69, "Te 5s": 15, "Te 5p": 12, "the rest": 3}, "shares_within_0.3_eV_of_the_conduction_band_bottom_percent": {"Te 5p": 61, "O 2p": 19, "Ba 5d": 2, "Te 5s": 1, "the rest": 16}, "shares_of_the_highest_filled_state_percent": {"O 2p": 68, "Te 5s": 16, "Te 5p": 12, "the rest": 3}, "shares_of_the_lowest_empty_state_percent": {"Te 5p": 69, "O 2p": 12, "Ba 5d": 2, "Te 5s": 1, "the rest": 16}}, "ground_state": {"method": "r²SCAN", "program": "our DFT code", "energy_above_hull_meV_per_atom": 0, "magnetic_order": "none"}, "notes_on_the_results": {"notes": ["The highest energy at which Ba 5p holds most of the states is −10.45 eV, with no empty range between that and the next filled states."]}, "run_times": {"this_property": ["Our DFT code, r²SCAN single point with density of states, 2 runs (56 atoms, 6×6×6 k-mesh, 13×13×13 k-mesh for the density of states): 34 min each on 16 vCPUs (AMD EPYC).", "Of these, the runs added for the analysis of the shells (methods run: r²SCAN) used 9.2 vCPU-hours.", "Of these, the runs added for the analysis of the band edges (methods run: r²SCAN) used 9.2 vCPU-hours.", "A calculation may also rest on runs that weren't added for it."]}}